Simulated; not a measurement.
{"formula": "Cu10Zn2Sb4S13", "space_group": "I-42m", "property": "Bader charges", "method": {"name": "r²SCAN, with Bader's analysis of the density", "program": "our DFT code", "known_error": "In our tests on over 100 crystals, our DFT code's and VASP's mean charges of an element differed by 0.01 e in the median, and by about 0.3 e at most, in perchlorates, where our DFT code's match a calculation with all the electrons."}, "notes": ["Sites are numbered by element in the order of the structure's list, and are given only where an element's atoms differ by 0.05 e or more.", "A Bader charge is not an oxidation state: in a salt it's usually smaller, and in an alloy it also counts how the atoms share the space.", "Our own script averages the atoms' charges, and gives any maximum of the density on a bond between two like atoms of a non-metal or metalloid to those atoms.", "The values leave out spin–orbit coupling.", "The remaining notes are on the crystal's structure and ground state.", "r²SCAN puts Cu's and Ag's filled d levels too high, so such a compound's gap is typically 0.6 to 1.1 eV too narrow, and can close."], "values": {"mean_charges_e": {"Cu": 0.51, "Zn": 0.86, "Sb": 1.09, "S": -0.86}, "charges_of_unlike_sites_e": {"Cu1": 0.53, "Cu2": 0.47, "Cu3": 0.54, "S1": -1.03, "S2": -0.85, "S3": -0.84}, "mean_basin_volumes_Å3": {"Cu": 14.0, "Zn": 14.2, "Sb": 24.0, "S": 22.6}}, "structure": {"cell": {"a": 10.347, "c": 10.43}, "sites": [["Cu", "4d", 0, 0.5, 0.25], ["Cu", "8f", 0.2224, 0, 0], ["Cu", "8g", 0.2554, 0, 0.5], ["Zn", "4e", 0, 0, 0.2279], ["Sb", "8i", 0.2301, 0.2301, 0.2373], ["S", "2a", 0, 0, 0], ["S", "8i", 0.119, 0.119, 0.6301], ["S", "16j", 0.1134, 0.364, 0.8843]], "relaxed_in": "r²SCAN", "starting_structure": "a calculated one from the Materials Project"}, "ground_state": {"method": "r²SCAN", "program": "our DFT code", "energy_above_hull_meV_per_atom": 57, "magnetic_order": "none"}, "run_times": {"this_property": ["Our DFT code, r²SCAN single point with Bader charges (29 atoms, 72 k-points): 2.0 min on 4 vCPUs (AMD EPYC)."]}}